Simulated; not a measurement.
{"formula": "AgGa2AsSe2", "space_group": "I-4m2", "property": "Pockels effect", "method": {"name": "r²SCAN perturbation theory for χ⁽²⁾, the Raman tensors and the Born charges, and r²SCAN+rVV10 finite displacements for the vibrations at Γ, in a clamped cell at 0 K and at low optical frequency", "program": "The DFT code, with our own scripts for combining those by Veithen, Gonze and Ghosez's formula", "known_error": "The error of these figures isn't known, since our tests against measurement counted no such run."}, "notes": ["The remaining notes are on the crystal's structure and ground state.", "r²SCAN+rVV10 puts Cu's and Ag's filled d levels too high, so such a compound's gap is typically 0.6 to 1.1 eV too narrow, and can close."], "caution": "Some of these results are doubtful; see the notes after them.", "structure": {"cell": {"a": 3.963, "c": 18.236}, "sites": [["Ag", "2a", 0, 0, 0], ["Ga", "4e", 0, 0, 0.3273], ["As", "2c", 0, 0.5, 0.25], ["Se", "4f", 0, 0.5, 0.5946]], "relaxed_in": "r²SCAN+rVV10", "starting_structure": "a calculated one, made by putting other elements into a structure from the Materials Project or the Crystallography Open Database and relaxing it with the learned potential PET-OMat"}, "values": {"largest_r_pm_per_V": null, "largest_n3r_pm_per_V": null, "largest_n3r_over_the_permittivity_along_the_field_pm_per_V": null}, "ground_state": {"method": "r²SCAN+rVV10", "program": "dft", "energy_above_hull_meV_per_atom": 24, "magnetic_order": "none"}, "notes_on_the_results": {"notes": ["This run failed a check, so its figures are only in these notes, as calculated, and aren't given as values. In r²SCAN+rVV10 the least direct gap is only 0.37 eV, under our limit of 0.7 eV, below which a response of third order depends strongly on the gap, and may not be converged.", "The electrons' response keeps r²SCAN's own gap, which is about 0.4 eV on its k-mesh, though a mesh can miss the band edges. The cell is clamped, as above its acoustic resonances, so the part that a piezoelectric strain adds is left out.", "r in pm/V, with its electrons' and its ions' parts in brackets, and x, y and z along a, b and c: r₅₁ = −0.92 (−0.32, −0.60), r₁₃ = −0.82 (−0.30, −0.52), and symmetry gives the rest.", "The largest coefficient for any polarisation of the light and direction of the field is 1.03 pm/V, for light polarised at θ = 52° from z and φ = 0° from x, and a field at θ = 60° from z and φ = 0° from x. The clamped permittivity along that field is 12.2.", "Of that coefficient, taken as positive, the electrons give +0.36 pm/V and the ions +0.67. The ions' largest parts come from the vibrations at 142 cm⁻¹ (+0.68 pm/V, with its kinetic energy 72% on Se and 26% on Ag), 33 cm⁻¹ (+0.61 pm/V, with 52% on Ag, 22% on Se and 18% on Ga) and 219 cm⁻¹ (−0.48 pm/V, with 50% on Ga and 50% on Se). An error of 0.06 eV/Å² in the force constants could change the largest r by up to about 0.12 pm/V.", "The electrons' refractive index n at low frequency is 3.088 for light polarised across c and 2.998 along it. A field E changes the refractive index n by −n³rE/2.", "The product n³r reaches 29.3 pm/V, for about the same light and field as r.", "The ratio of n³r to the clamped permittivity along the field reaches 2.48 pm/V, for light polarised at θ = 60° from z and φ = 0° from x, and a field at θ = 42° from z and φ = 0° from x. There n is 3.064, the clamped permittivity is 11.5, and r is 0.99 pm/V, of which the electrons give +0.35 pm/V and the ions +0.64. The ions' largest parts come from the vibrations at 142 cm⁻¹ (+0.47 pm/V, with its kinetic energy 72% on Se and 26% on Ag) and 33 cm⁻¹ (+0.42 pm/V, with 52% on Ag, 22% on Se and 18% on Ga)."]}, "run_times": {"this_property": ["r²SCAN DFPT Raman tensors and χ⁽²⁾ with their ground state (6 atoms, 64 k-points, 512-point k-mesh for the density and further k-points of its own for the field's response): 11 min on 16 vCPUs (AMD EPYC).", "r²SCAN+rVV10 finite-difference Γ-point phonons with their ground state (6 atoms, 256 k-points): 39 s on 16 vCPUs (AMD EPYC).", "r²SCAN DFPT permittivity and Born charges with their ground state (6 atoms, 256 k-points, further k-points of its own for the field's response): 28 s on 16 vCPUs (AMD EPYC).", "Together these used 3.3 vCPU-hours."]}}